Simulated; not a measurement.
{"property": "core-level binding energies and their shifts (XPS)", "surface": "bare TiN(100)", "species": "SiH3(NMe2) ((dimethylamino)silane), adsorbed whole. Its Si is bonded to 1 N of the surface; 2 of its H are each bonded to 1 Ti of the surface; its N is bonded to 1 Ti of the surface.", "structure_from": "r²SCAN+rVV10 in our DFT code relaxed it, after a search with a learned potential. It's the lowest structure found in which the adsorbate stays whole, and its reactions, which may lead lower, weren't searched for. In that functional it lies at -1.83 eV from the clean slab and the free adsorbate.", "series": ["Core levels after adsorption of the dimethylaminosilanes on bare TiN(100), changing the number of amino groups", "Core levels after adsorption of the monoaminosilanes on bare TiN(100), changing the amino group", "Core levels after adsorption of SiH3(NMe2) on the bare (100) faces of cubic nitrides and carbides, changing the compound", "Core levels after adsorption of SiH3(NMe2) on the metals, nitrides and oxides that meet in selective deposition, changing the surface"], "slab": "The slab was cut from the bulk crystal, with 4 atomic layers. The lowest 2 are held at the bulk's places. Here its cell has 52 Ti, 53 N, Si, 9 H and 2 C in all, on 1.16 nm², which makes 0.86 of the added species per nm².", "definition": "A binding energy is the energy that takes one electron out of that atom's core shell, with the other electrons relaxed and the nuclei held, as in the main line of an X-ray photoelectron spectrum (XPS). It counts from the Fermi level. For a shift from a gas, the clean face's work function is added. A shift is this line less the other, so that a positive one is a higher binding energy. Its initial-state part is the change in the depth of the shell's Kohn–Sham level without a hole, and its final-state part is the rest, which is negative where the hole is better screened. Satellites, multiplets and vibrations are left out.", "method": "Plane-wave PAW DFT in VASP 6.6.1, in r²SCAN, RPBE and PBEsol, all on that one structure, with a cutoff of 450 eV, real-space projectors, Gaussian smearing of 0.15 eV, a Γ-centred 3×3 mesh, and the Coulomb kernel cut off across the vacuum. The PAW files are Ti_sv, N_GW, Si_GW, H and C. Each energy is the difference of two self-consistent total energies, with and without the hole (ΔSCF). The hole is spherical and has no spin, and the rest of the core is frozen. The runs have no spin. The electron goes to the Fermi level. Our own classical correction, for a charge and its mirror image with the calculated dipole, takes out the repulsion of the hole's periodic images. Charges are Bader's, from critic2, and count the hole's own. They're only a rough guide to a shift, since a hole makes its atom's basin swell, and the border between two atoms of one element moves easily. So a species' gain of Bader electrons overstates what the hole draws from the slab, most of all where its atom is bonded to the surface. A bond here is a distance within about 0.4 Å of the sum of two covalent radii.", "scale": "The calculation gives only differences, so each functional is made to match one measured line of each element, which no shift depends on: Si 2p3/2 at 107.1 eV in SiH4 gas (our estimate from the 107.3 eV that Ozaki et al., 2016 give for Si 2p, which we take for the doublet's centre); N 1s at 405.52 eV in NH3 gas (as given by Jana and Herbert, 2023); C 1s at 290.84 eV in CH4 gas (as given by Wang and Chong, 2025); Ti 2p3/2 at 453.8 eV from the Fermi level in titanium (as given by the X-Ray Data Booklet).", "known_errors": "Our lab check was on faces of metals, clean and with atoms or small molecules. r²SCAN missed 19 measured shifts of the substrate's own top atoms by 0.07 eV on average, or 20% of their mean size (RPBE by 0.06 eV and PBEsol by 0.06 eV), and by 0.1 at most, and had the right sign in 15 of the 15 of 0.2 eV or more. It missed 34 binding energies by 0.20 eV on average, or 0.05% (RPBE by 0.26 eV and PBEsol by 0.27 eV), and by 0.7 at most. In a change of those from one species or surface to another it missed by 0.29 eV, or 23% of the changes' mean size. That met our own marks. It had no case like this one, with such a species on this sort of substrate, so these values' errors may be larger. The scale of Ti is set in a metallic crystal, and carries over to other materials less well. On such scales r²SCAN's binding energies of gases were off from measurements by -0.1 to +0.1 eV for Sn, -1.2 to -0.3 eV for Ti, -1.1 to -0.3 eV for Cr, +0.3 to +0.4 eV for Fe and +0.2 to +0.9 eV for Co (at most 0.3%), and no other element was tested. A distance between such a line and another element's has that error too, and shifts between like compounds should be surer. On the molecules by which we chose the PAW files, r²SCAN's shifts differed on average from those of all-electron PySCF, whose whole core relaxes, by 0.18 eV for Si (7%; 6 molecules; 0.11 eV in the final-state part alone), 0.04 eV for N (1%; 8 molecules; 0.02 eV in the final-state part alone), 0.05 eV for C (1%; 10 molecules; 0.03 eV in the final-state part alone) and 0.09 eV for Ti (3%; 3 molecules; 0.10 eV in the final-state part alone). In tests on Al, Cu or Ru, a line moved by 0.02 eV on average and 0.07 at most with the holes twice as far apart, at the same coverage (6 holes, in PBEsol); by 0.01 eV on average and 0.02 at most with a finer k-mesh (6 holes, in PBEsol); by 0.04 eV on average and 0.14 at most with a cutoff of 600 eV and exact projectors (6 holes, in r²SCAN). At the top of a tall species the holes' distance moved one by 0.11 eV. No thicker slab of a metal was tested. No shift of a surface species from a free molecule was checked against measurements, and such a one also has the error of the face's vacuum level. The lines are for this coverage, and include the field of the species in the other cells. In three PBEsol tests outside metals, a quarter of the coverage moved a line by 0.14 to 0.37 eV, or 14 to 27% of the species' change to the vacuum level. A line also depends on its structure: bonds 0.02 Å shorter moved one molecule's Hf 4f by 0.22 eV.", "substrate": {"about": "Its own lines are of a hole in a supercell of 128 atoms of the bulk crystal, at the slab's calculated lattice. The scales' crystals have lattices of their own, so even a pure metal's line can differ a little from the one that sets its scale.", "binding_energy_eV": {"Ti 2p3/2": {"r²SCAN": 454.73, "RPBE": 454.75, "PBEsol": 454.76}, "N 1s": {"r²SCAN": 397.22, "RPBE": 397.22, "PBEsol": 397.43}}, "clean_face's_work_function_eV": {"r²SCAN": 2.71, "RPBE": 2.63, "PBEsol": 2.91}, "work_function_with_the_species_in_r²SCAN_eV": 2.7}, "lines": [{"line": "Si 2p3/2", "atom": "Si1", "which_is": "Si in SiH3(NMe2), bonded to 3 H and N, and to N of the surface", "atoms_like_it_with_itself": 1, "bond_lengths_ang": {"H": [1.52, 1.63, 1.63], "N": [1.8], "surface N": [1.75]}, "height_over_the_clean_face's_outermost_heavy_atom_ang": 1.7, "binding_energy_eV": {"r²SCAN": 101.68, "RPBE": 101.56, "PBEsol": 101.48}, "shifts": [{"from": "free SiH3(NMe2)'s Si bonded to 3 H and N", "eV": {"r²SCAN": -2.32, "RPBE": -2.48, "PBEsol": -2.3}, "initial-state_part_in_r²SCAN_eV": 0.48, "final-state_part_in_r²SCAN_eV": -2.8}], "in_r²SCAN": {"bader_charge_without_and_with_the_hole_e": [2.83, 2.08], "species'_gain_of_bader_electrons_with_the_hole": 0.75, "correction_for_the_hole's_images_already_included_eV": -0.01}}, {"line": "N 1s", "atom": "N2", "which_is": "N in SiH3(NMe2), bonded to 2 C and Si, and to Ti of the surface", "atoms_like_it_with_itself": 1, "bond_lengths_ang": {"C": [1.47, 1.47], "Si": [1.8], "surface Ti": [2.45]}, "height_over_the_clean_face's_outermost_heavy_atom_ang": 2.3, "doubt": "With a hole in every cell the work function is under 2 eV, so the species probably draws too many electrons. In one such test, putting the holes twice as far apart cut those by 30%, and the line by 0.11 eV.", "binding_energy_eV": {"r²SCAN": 399.85, "RPBE": 399.76, "PBEsol": 399.84}, "shifts": [{"from": "the substrate's own line", "eV": {"r²SCAN": 2.63, "RPBE": 2.55, "PBEsol": 2.41}, "initial-state_part_in_r²SCAN_eV": 1.23, "final-state_part_in_r²SCAN_eV": 1.4}, {"from": "free SiH3(NMe2)'s N bonded to 2 C and Si", "eV": {"r²SCAN": -1.78, "RPBE": -1.92, "PBEsol": -1.76}, "initial-state_part_in_r²SCAN_eV": 0.65, "final-state_part_in_r²SCAN_eV": -2.43}], "in_r²SCAN": {"bader_charge_without_and_with_the_hole_e": [-1.5, -1.32], "species'_gain_of_bader_electrons_with_the_hole": 0.47, "correction_for_the_hole's_images_already_included_eV": -0.05}}, {"line": "C 1s", "atom": "C3", "which_is": "C in SiH3(NMe2), bonded to 3 H and N", "atoms_like_it_with_itself": 2, "bond_lengths_ang": {"H": [1.09, 1.1, 1.1], "N": [1.47]}, "height_over_the_clean_face's_outermost_heavy_atom_ang": 3.0, "doubt": "With a hole in every cell the work function is under 2 eV, so the species probably draws too many electrons. In one such test, putting the holes twice as far apart cut those by 30%, and the line by 0.11 eV.", "binding_energy_eV": {"r²SCAN": 286.73, "RPBE": 286.61, "PBEsol": 286.53}, "shifts": [{"from": "free SiH3(NMe2)'s C bonded to 3 H and N", "eV": {"r²SCAN": -2.11, "RPBE": -2.25, "PBEsol": -2.1}, "initial-state_part_in_r²SCAN_eV": -0.09, "final-state_part_in_r²SCAN_eV": -2.02}], "in_r²SCAN": {"bader_charge_without_and_with_the_hole_e": [0.36, -0.81], "species'_gain_of_bader_electrons_with_the_hole": 0.5, "correction_for_the_hole's_images_already_included_eV": -0.04}}, {"line": "Ti 2p3/2", "atom": "Ti4", "which_is": "surface Ti bonded to 5 N, and to N of the species", "atoms_like_it_with_itself": 1, "bond_lengths_ang": {"N": [2.01, 2.06, 2.12, 2.14, 2.25], "species N": [2.45]}, "height_over_the_clean_face's_outermost_heavy_atom_ang": -0.1, "binding_energy_eV": {"r²SCAN": 454.76, "RPBE": 454.76, "PBEsol": 454.77}, "shifts": [{"from": "the substrate's own line", "eV": {"r²SCAN": 0.03, "RPBE": 0.01, "PBEsol": 0.01}, "initial-state_part_in_r²SCAN_eV": 0.11, "final-state_part_in_r²SCAN_eV": -0.08}], "in_r²SCAN": {"bader_charge_without_and_with_the_hole_e": [1.82, 1.45], "correction_for_the_hole's_images_already_included_eV": 0.0}}, {"line": "N 1s", "atom": "N5", "which_is": "surface N bonded to 5 Ti, and to Si of the species", "atoms_like_it_with_itself": 1, "bond_lengths_ang": {"Ti": [2.13, 2.21, 2.21, 2.22, 2.25], "species Si": [1.75]}, "height_over_the_clean_face's_outermost_heavy_atom_ang": 0.0, "binding_energy_eV": {"r²SCAN": 397.45, "RPBE": 397.41, "PBEsol": 397.6}, "shifts": [{"from": "the substrate's own line", "eV": {"r²SCAN": 0.23, "RPBE": 0.19, "PBEsol": 0.17}, "initial-state_part_in_r²SCAN_eV": -0.07, "final-state_part_in_r²SCAN_eV": 0.3}], "in_r²SCAN": {"bader_charge_without_and_with_the_hole_e": [-2.03, -1.63], "correction_for_the_hole's_images_already_included_eV": 0.0}}, {"line": "Ti 2p3/2", "atom": "Ti6", "which_is": "surface Ti bonded to H and 5 N", "atoms_like_it_with_itself": 2, "bond_lengths_ang": {"H": [1.99], "N": [2.03, 2.05, 2.12, 2.14, 2.21]}, "height_over_the_clean_face's_outermost_heavy_atom_ang": -0.1, "binding_energy_eV": {"r²SCAN": 454.8, "RPBE": 454.8, "PBEsol": 454.79}, "shifts": [{"from": "the substrate's own line", "eV": {"r²SCAN": 0.07, "RPBE": 0.04, "PBEsol": 0.03}, "initial-state_part_in_r²SCAN_eV": 0.14, "final-state_part_in_r²SCAN_eV": -0.07}], "in_r²SCAN": {"bader_charge_without_and_with_the_hole_e": [1.82, 1.44], "correction_for_the_hole's_images_already_included_eV": 0.0}}], "agreement_of_the_functionals": {"shifts_whose_sign_they_agree_on": 5, "shifts_whose_sign_they_disagree_on": 0, "other_shifts_within_0.1_eV_of_zero_in_one_or_more": 2, "their_mean_span": "0.12 eV, or 9% of the shifts' mean size"}, "clean_face's_top_atoms'_binding_energies_in_r²SCAN_eV": ["N bonded to 5 Ti, 0.0 Å deep: 396.83", "Ti bonded to 5 N, 0.2 Å deep: 454.80", "N bonded to 6 Ti, 2.2 Å deep: 397.44", "Ti bonded to 6 N, 2.2 Å deep: 454.55"], "structure": {"about": "In Å, with z along the outward normal. The atoms with lines are numbered, and the rest of the species and the slab's nearest atoms follow.", "cell_ang": [[10.77, 0.0, 0.0], [0.0, 10.77, 0.0], [0.0, 0.0, 21.0]], "atoms": ["Si1 0.00 0.00 0.00", "N2 -1.68 -0.33 0.58", "C3 -2.00 -1.61 1.23", "Ti4 -2.15 -0.42 -1.82", "N5 0.05 0.01 -1.75", "Ti6 -0.39 2.17 -1.83", "H 1.36 0.27 0.62", "H -0.31 1.59 0.07", "H 0.32 -1.59 0.07", "C -2.46 0.73 1.23", "H -2.26 0.75 2.31", "H -3.53 0.52 1.09", "H -2.23 1.70 0.80", "H -1.80 -1.56 2.31", "H -3.07 -1.82 1.10", "H -1.42 -2.42 0.80", "Ti 0.46 -2.16 -1.83", "N -4.12 -0.83 -1.71", "N -0.80 4.16 -1.72", "N -0.37 2.08 -3.88", "N -2.03 -0.40 -3.88", "N 1.71 2.50 -1.75", "N -2.46 1.67 -1.77", "Ti 0.04 0.01 -3.87", "N -1.63 -2.49 -1.77", "Ti 2.23 0.44 -1.88", "Ti -4.09 -0.82 -3.89", "N 2.54 -1.65 -1.75", "Ti -0.79 4.13 -3.90", "Ti -4.54 1.26 -1.90", "Ti 1.68 2.48 -3.89", "Ti 1.29 4.59 -1.89", "Ti -3.69 -2.91 -1.90", "Ti -2.43 1.65 -3.89", "Ti -2.87 3.74 -1.90", "Ti -1.61 -2.46 -3.88", "N 2.11 0.42 -3.88", "N 0.45 -2.06 -3.88", "N 0.87 -4.15 -1.72", "Ti -1.21 6.19 -1.90"]}, "run_times": ["the ground state of a slab in VASP, in PBEsol and then RPBE and then r²SCAN (117 atoms): 2,658 s on 16 vCPUs (AMD EPYC).", "a core hole of a slab in VASP, in PBEsol and then RPBE and then r²SCAN, 6 runs (117 atoms): 2,362 to 4,566 s each on 16 vCPUs (AMD EPYC, Intel Xeon)."]}